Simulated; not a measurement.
{"formula": "Cu3AsS4", "space_group": "Pmn2_1", "property": "self-trapping of a carrier as a small polaron", "of": {"carrier": "hole"}, "method": {"name": "r²SCAN supercell at one k-point, searched from several distortions in PBEsol, with the carrier's self-interaction avoided by taking its energy from an orbital of the distorted, neutral cell and its forces from a run with a twentieth of it, and corrected for the cell's size", "program": "VASP 6.6.1, with our DFT code for the permittivities, and pydefect 0.10.1 for the correction", "known_error": "In 34 cases in oxides and halides, of which only three were free holes, it agreed with measurement on whether a carrier traps itself."}, "notes": ["The remaining notes are on the crystal's structure and ground state.", "r²SCAN puts Cu's and Ag's filled d levels too high, so such a compound's gap is typically 0.6 to 1.1 eV too narrow, and can close."], "caution": "Some of these results are doubtful; see the notes after them.", "structure": {"cell": {"a": 7.373, "b": 6.407, "c": 6.127}, "sites": [["Cu", "2a", 0, 0.1595, 0], ["Cu", "4b", 0.2494, 0.3285, 0.5047], ["As", "2a", 0, 0.83, 0.498], ["S", "2a", 0, 0.1575, 0.3719], ["S", "2a", 0, 0.8268, 0.8646], ["S", "4b", 0.2489, 0.6626, 0.3747]], "relaxed_in": "r²SCAN", "starting_structure": "a measured one from the Crystallography Open Database"}, "values": {"trapping_energy_eV": null}, "ground_state": {"method": "r²SCAN", "program": "our DFT code", "energy_above_hull_meV_per_atom": 24, "magnetic_order": "none"}, "notes_on_the_results": {"notes": ["The supercell has 64 atoms, and its images lie 11.5 Å apart. In that cell, at one mean-value k-point, away from Γ, VASP relaxed seven starting distortions with PBEsol. In r²SCAN, at that k-point, the undistorted cell's highest filled orbital is 63% on Cu and 36% on S, counting only what lies within spheres about the atoms. The hole's level is the energy of the highest filled orbital of the distorted, neutral cell.", "Self-trapping energy: not settled, since from one starting structure its level reached the other band edge, which a semilocal gap puts too near, and the method can't follow it there.", "No starting structure that finished left the hole localised.", "Another form of this crystal is 2 meV per atom lower, so this one may be unstable to a distortion that this supercell can't hold."]}, "run_times": {"this_property": ["Our DFT code, r²SCAN single point (16 atoms, 36 k-points): 14 s on 4 vCPUs (AMD EPYC).", "Our DFT code, r²SCAN DFPT permittivity and Born charges with their ground state (16 atoms, 36 k-points): 4.2 min on 16 vCPUs (AMD EPYC).", "Our DFT code, r²SCAN DFPT Γ-point phonons with their ground state (16 atoms, 36 k-points): 45 min on 16 vCPUs (AMD EPYC)."]}}